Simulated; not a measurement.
{"formula": "BaAg2SnTe3S", "space_group": "P1", "property": "Bader charges", "method": {"name": "r²SCAN+rVV10, with Bader's analysis of the density", "program": "our DFT code", "known_error": "In our tests on over 100 crystals, our DFT code's and VASP's mean charges of an element differed by 0.01 e in the median, and by about 0.3 e at most, in perchlorates, where our DFT code's match a calculation with all the electrons."}, "notes": ["Sites are numbered by element in the order of the structure's list, and are given only where an element's atoms differ by 0.05 e or more.", "A Bader charge is not an oxidation state: in a salt it's usually smaller, and in an alloy it also counts how the atoms share the space.", "Our own script averages the atoms' charges, and gives any maximum of the density on a bond between two like atoms of a non-metal or metalloid to those atoms.", "The values leave out spin–orbit coupling.", "The remaining notes are on the crystal's structure and ground state.", "r²SCAN+rVV10 puts Cu's and Ag's filled d levels too high, so such a compound's gap is typically 0.6 to 1.1 eV too narrow, and can close."], "caution": "The crystal's structure or ground state is in some doubt; see the notes after the results.", "values": {"mean_charges_e": {"Ag": 0.2, "Ba": 1.47, "Sn": 1.0, "Te": -0.63, "S": -0.96}, "charges_of_unlike_sites_e": {"Ag1": 0.22, "Ag2": 0.17}, "mean_basin_volumes_Å3": {"Ag": 23.0, "Ba": 28.9, "Sn": 22.1, "Te": 40.9, "S": 29.7}}, "structure": {"cell": {"a": 6.912, "b": 6.779, "c": 6.979, "alpha": 109.98, "beta": 116.33, "gamma": 101.41}, "sites": [["Ag", "1a", 0, 0, 0], ["Ag", "1a", 0.3973, 0.4236, 0.1757], ["Ba", "1a", 0.1576, 0.7306, 0.502], ["Sn", "1a", 0.7132, 0.1859, 0.5116], ["Te", "1a", 0.0961, 0.5794, 0.9205], ["Te", "1a", 0.3243, 0.2535, 0.4969], ["Te", "1a", 0.6582, 0.1785, 0.0923], ["S", "1a", 0.7365, 0.8468, 0.5468]], "relaxed_in": "r²SCAN+rVV10", "starting_structure": "a calculated one from the Open Quantum Materials Database"}, "ground_state": {"method": "r²SCAN+rVV10", "program": "our DFT code", "energy_above_hull_meV_per_atom": 55, "magnetic_order": "none"}, "notes_on_the_results": {"notes": ["The remaining notes are on the crystal's structure and ground state.", "The crystal's relaxation moved far from the starting structure."]}, "run_times": {"this_property": ["Our DFT code, r²SCAN+rVV10 single point with Bader charges (8 atoms, 180 k-points): 31 s on 16 vCPUs (AMD EPYC)."]}}